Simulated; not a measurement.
{"formula": "Na3PoF", "space_group": "Pm-3m", "property": "spin–orbit splittings at the band edges", "method": {"name": "r²SCAN with spin–orbit coupling", "program": "dft", "known_error": "In our tests on 11 semiconductors with no atom heavier than tellurium, r²SCAN's split-off energies were typically 5% under the measured ones (in Carrier and Wei, arXiv:cond-mat/0403409), while its gaps are usually too narrow, and its spin splittings have had only one test against measurement (Sakano et al., arXiv:1205.3005)."}, "notes": ["The bands, and so the gap, were made self-consistent with spin–orbit coupling, with no atom moved.", "The crystal has an inversion, which with time reversal keeps every level twofold, so no band's spins are split.", "The remaining notes are on the crystal's structure and ground state.", "Nearly all the compounds of Po from which the hull is built are copies of like elements' compounds, so a missing competing phase is likelier than usual.", "Without spin–orbit coupling, the gap in r²SCAN of a compound of Pb, Bi or Po can be far wider than the real one, as it is in PbTe and Bi₂Te₃.", "With spin–orbit coupling a gap in r²SCAN is usually too narrow, so it needn't be nearer the real one than the gap without."], "values": {"r²SCAN_gap_without_the_coupling_eV": 2.09, "r²SCAN_gap_with_the_coupling_eV": 1.68, "valence_top_at": "X", "conduction_bottom_at": "Γ", "valence_spin_splitting_meV": 0, "valence_spin_splitting_coefficient_α_eV_Å": 0, "conduction_spin_splitting_meV": 0, "conduction_spin_splitting_coefficient_α_eV_Å": 0}, "structure": {"cell": {"a": 4.747}, "sites": [["Na", "3c", 0, 0.5, 0.5], ["Po", "1a", 0, 0, 0], ["F", "1b", 0.5, 0.5, 0.5]], "relaxed_in": "r²SCAN", "starting_structure": "a guess, made by putting other elements into another crystal's structure, with its cell estimated from like compounds, by learned potentials and a fit to DFT's volumes"}, "ground_state": {"method": "r²SCAN", "program": "dft", "energy_above_hull_meV_per_atom": 4, "magnetic_order": "none"}, "notes_on_the_results": {"notes": ["Without the coupling, the valence edge at M has three levels within 1.74 eV. With it, the second pair of levels there lies 1.48 eV lower than the first, and the third 2.86 eV lower. The closest fit to one threefold level has a split-off energy of 1.72 eV. That doesn't count as a value, since levels so far apart may be unrelated, and fit by chance.", "Without the coupling, the conduction edge isn't a threefold level that lies clear of the other bands, so it gets no split-off energy."]}, "run_times": {"this_property": ["r²SCAN+SOC single point with band energies (5 atoms, 5×5×5 k-mesh, with a search for the band edges over many further k-points): 14 s on 16 vCPUs (Intel Xeon)."]}}